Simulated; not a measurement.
{"formula": "MnP2S8", "space_group": "P-1", "property": "refractive index and optical absorption", "method": {"name": "r²SCAN+rVV10 by independent particles, moved to HSE06's gap, without excitons, local fields, phonons or spin–orbit coupling", "program": "dft", "known_error": "We have no test on magnets, and in our tests on 54 other crystals with direct gaps over 1.2 eV, it missed the refractive index measured below the gap by 3% on average."}, "notes": ["In a magnet one shift for all transitions is crude, and those within an ion's own shell, which colour many such crystals, are missing. Local fields would lower the index and the absorption most for light polarised perpendicular to its layers. In our tests on four layered semiconductors, that index less the one within the layers was 0.2 to 0.6 too high, so a large birefringence may be half the real one, and a small one many times too small or of the wrong sign.", "The onsets share the error of HSE06's gap. In our tests on 44 magnetic insulators of 3d metals, HSE06 missed the measured gap, mostly an edge of absorption, by 0.7 eV on average, and was usually too wide.", "The remaining notes are on the crystal's structure and ground state.", "Without a U, the gap in r²SCAN+rVV10 of a compound with moments on an open d shell can be several times too narrow.", "r²SCAN+rVV10 can choose the wrong magnetic order, or give one to a crystal that really has none."], "structure": {"cell": {"a": 5.628, "b": 6.019, "c": 7.242, "alpha": 96.81, "beta": 91.58, "gamma": 95.76}, "sites": [["Mn", "1a", 0, 0, 0], ["P", "2i", 0.4368, 0.1882, 0.2319], ["S", "2i", 0.2035, 0.7962, 0.7539], ["S", "2i", 0.2331, 0.8913, 0.2405], ["S", "2i", 0.2807, 0.3138, 0.0144], ["S", "2i", 0.3652, 0.3627, 0.4913]], "relaxed_in": "r²SCAN+rVV10", "starting_structure": "a calculated one from the Alexandria database"}, "values": {"refractive_index_at_long_wavelengths": 2.92, "electronic_permittivity": 8.59, "refractive_index_at_589_nm": 3.05, "refractive_index_at_589_nm_by_polarisation": {"at 45° from c": 2.66, "at 39° from b": 2.68, "at 39° from a": 3.79}, "birefringence_at_long_wavelengths": 0.583, "birefringence_at_589_nm": 1.126, "abbe_number": null, "onset_of_direct_absorption_at_1_per_μm_eV": 1.15, "onset_above_band_gap_eV": 0.04, "onset_of_direct_absorption_at_10_per_μm_eV": 1.82, "direct_absorption_at_589_nm_per_μm": 18, "efficiency_of_an_ideal_solar_cell_0.5_μm_thick_by_direct_absorption_percent": 31.5}, "ground_state": {"method": "r²SCAN+rVV10", "program": "dft", "energy_above_hull_meV_per_atom": 61, "magnetic_order": "antiferromagnetic"}, "notes_on_the_results": {"notes": ["Every transition is moved up by 0.40 eV, which makes the least direct gap 1.15 eV, as in HSE06. The band gap in HSE06 is 1.11 eV, and without phonons nothing is absorbed between the two.", "The transition across r²SCAN+rVV10's least direct gap is weak: its Kane energy 2|p|²/m is 0.06 eV, as a mean over polarisations. The first transition at that point whose mean Kane energy is 1 eV or more lies 2.90 eV higher.", "Some polarisation reaches 1 per μm at 1.15 eV, and at 1.32 eV all of them do, a spread of 0.17 eV. The first polarisation lies at 45° from c and the last at 35° from b, 84° apart.", "Up to 8 eV, the mean ε₂, smoothed by 0.1 eV, has peaks of 6.4 at 2.6 eV, 5.7 at 3.9 eV, 5.4 at 5.1 eV and 6.0 at 6.3 eV.", "Light of 589 nm lies above the direct gap, so the index there is the real part of a complex one, which we haven't tested and which can change fast with the wavelength. The mean index doesn't rise from 656 nm to 486, where it is 3.36 and 2.90, so it has no Abbe number.", "The mean indices, the absorption, its onsets and the efficiency are from n and k averaged over the three principal polarisations, whose permittivities are the eigenvalues of the complex tensor. The electronic permittivity is the mean of those eigenvalues in the static limit, and so needn't be the mean index squared. At 589 nm the three polarisations have indices of 2.68, 2.69 and 3.77, and coefficients 4πk/λ of 8.4, 24 and 21 per μm. The principal polarisations aren't all linear here, so their indices differ from those of linear ones, which give the birefringence. The onsets that are given for single polarisations are for linear ones, which needn't be these. Where the polarisations differ much, a real film or powder can be far from their mean, depending on its grains' size and orientation.", "Sunlight (AM1.5G) offers 44.0 mA/cm² above the band gap of 1.11 eV, of which a film 500 nm thick on a mirror, with no reflection at its front, absorbs 42.0. With only the radiative loss of a perfect absorber with that gap, a film's efficiency would be 31.5%.", "The remaining notes are on the crystal's structure and ground state.", "The crystal's relaxation began in space group C2/m with 11 atoms in the primitive cell, and didn't keep that symmetry."]}, "run_times": {"this_property": ["HSE06 single point with band energies (22 atoms, 18 k-points, bands at 9 k-points, spin-polarised): 81 s on 16 vCPUs (Intel Xeon).", "PBEsol+U single point (22 atoms, 6 k-points, spin-polarised): 12 s on 4 vCPUs (Intel Xeon).", "PBEsol+U single point, 5 runs (22 atoms, 6 k-points, spin-polarised): 7 to 50 s each on 16 vCPUs (Intel Xeon), summing to 96 s.", "PBEsol+U search for the lowest filling of the orbitals (22 atoms, 6 k-points, spin-polarised, light settings): 21 s on 4 vCPUs (Intel Xeon).", "HSE06 single point with band energies (22 atoms, 18 k-points, bands at 9 k-points, spin-polarised): 13 min on 16 vCPUs (Intel Xeon).", "r²SCAN+rVV10 single point with independent-particle optics, 2 runs (22 atoms, 96 k-points, spin-polarised): 74 s (1 k-point for the optics, 42 empty bands) and 55 min (101 empty bands, k·p interpolation between the k-points) on 16 vCPUs (Intel Xeon).", "Together these used 19 vCPU-hours."]}}